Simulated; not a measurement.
{"formula": "Mg6HgPb2", "space_group": "P-62m", "property": "electric field gradients and quadrupole couplings", "method": {"name": "r²SCAN", "program": "dft", "known_error": "These runs use's own PAW data, which differ from the ground state's."}, "notes": ["The gradients are for atoms at rest. Vzz is the tensor's principal value of largest size. A coupling is the size of eQVzz/h, for the isotope's tabulated quadrupole moment Q (Stone, IAEA, INDC(NDS)-0833, 2021). A site's number counts its element's sites in the structure's order.", "Spin–orbit coupling is left out, which can move the gradients at and beside Hg and Pb. In our tests it moved some heavy elements' by next to nothing, and Bi's in Bi₂Se₃ by over half.", "We haven't compared a gradient at Hg and Pb with measurement, so the known error doesn't cover it."], "caution": "Some of these results are doubtful; see the notes after them.", "structure": {"cell": {"a": 7.91, "c": 3.871}, "sites": [["Mg", "3f", 0.3722, 0, 0], ["Mg", "3g", 0.7436, 0, 0.5], ["Hg", "1a", 0, 0, 0], ["Pb", "2d", "1/3", "2/3", 0.5]], "relaxed_in": "r²SCAN", "starting_structure": "a calculated one from the Open Quantum Materials Database"}, "values": {"sites": {"Mg1": {"Vzz_1e21_V_per_m2": -0.68, "asymmetry": 0.78, "isotope": "25Mg", "quadrupole_coupling_size_MHz": 3.26, "highest_NQR_line_MHz": 0.893}, "Mg2": {"Vzz_1e21_V_per_m2": -0.39, "asymmetry": 0.34, "isotope": "25Mg", "quadrupole_coupling_size_MHz": 1.86, "highest_NQR_line_MHz": 0.546}, "Hg": {"Vzz_1e21_V_per_m2": 23.9, "asymmetry": 0.0, "Vzz_axis": "along c", "isotope": "201Hg", "quadrupole_coupling_size_MHz": 224, "highest_NQR_line_MHz": 112}, "Pb": {"Vzz_1e21_V_per_m2": 41.6, "asymmetry": 0.0}}}, "ground_state": {"method": "r²SCAN", "program": "dft", "energy_above_hull_meV_per_atom": 31, "magnetic_order": "none"}, "notes_on_the_results": {"notes": ["At Mg1, Mg2 and Pb, a coarser mesh of k-points may change the gradient by up to a quarter, or by 0.04 × 10²¹ V/m² where it is small."]}, "run_times": {"this_property": ["r²SCAN single point with electric field gradients (9 atoms, 2,541 k-points): 2.0 min on 4 vCPUs (Intel Xeon).", "r²SCAN single point with electric field gradients on a coarser k-mesh as a check (9 atoms, 1,088 k-points): 52 s on 4 vCPUs (Intel Xeon).", "Together these used 12 vCPU-minutes."]}}